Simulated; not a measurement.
{"formula": "In3Ga5O12", "space_group": "Ia-3d", "property": "electric field gradients and quadrupole couplings", "method": {"name": "r²SCAN", "program": "dft", "known_error": "In our tests on 74 crystals, 83 quadrupole couplings of various elements lay typically 10% from the measured ones, and within 25% four times in five, though small ones can be far off."}, "notes": ["The gradients are for atoms at rest. Vzz is the tensor's principal value of largest size. A coupling is the size of eQVzz/h, for the isotope's tabulated quadrupole moment Q (Stone, IAEA, INDC(NDS)-0833, 2021). A site's number counts its element's sites in the structure's order.", "Spin–orbit coupling is left out, which can move the gradients at and beside In. In our tests it moved some heavy elements' by next to nothing, and Bi's in Bi₂Se₃ by over half.", "The remaining notes are on the crystal's structure and ground state.", "The gap of an oxide of Zn, Cd, In or tetravalent Sn in r²SCAN is often half the real one."], "caution": "Some of these results are doubtful; see the notes after them.", "values": {"sites": {"In": {"Vzz_1e21_V_per_m2": 5.76, "asymmetry": 0.94, "isotope": "115In", "quadrupole_coupling_size_MHz": 108, "highest_NQR_line_MHz": 16.6}, "Ga1": {"Vzz_1e21_V_per_m2": -2.01, "asymmetry": 0.0, "Vzz_axis": "along ⟨111⟩", "isotope": "69Ga", "quadrupole_coupling_size_MHz": 8.31, "highest_NQR_line_MHz": 4.15}, "Ga2": {"Vzz_1e21_V_per_m2": -4.79, "asymmetry": 0.0, "Vzz_axis": "along ⟨100⟩", "isotope": "69Ga", "quadrupole_coupling_size_MHz": 19.8, "highest_NQR_line_MHz": 9.91}, "O": {"Vzz_1e21_V_per_m2": 3.32, "asymmetry": 0.2, "isotope": "17O", "quadrupole_coupling_size_MHz": 2.06, "highest_NQR_line_MHz": 0.612}}}, "structure": {"cell": {"a": 12.109}, "sites": [["In", "24c", 0.125, 0, 0.25], ["Ga", "16a", 0, 0, 0], ["Ga", "24d", 0.375, 0, 0.25], ["O", "96h", 0.0251, 0.0562, 0.6514]], "relaxed_in": "r²SCAN", "starting_structure": "a calculated one from the Alexandria database"}, "ground_state": {"method": "r²SCAN", "program": "dft", "energy_above_hull_meV_per_atom": 44, "magnetic_order": "none"}, "notes_on_the_results": {"notes": ["By Löwdin's projections, Ga1's p orbital along the axis of Vzz holds 0.44 electrons, and the two across it 0.42 each on average; Ga2's p orbital along the axis of Vzz holds 0.45 electrons, and the two across it 0.42 each on average. These counts move charge from anions to cations, so they compare only between sites with like neighbours, and to about 0.03 electron. In our tests an imbalance of under 0.2 electron followed the gradient poorly.", "Where the asymmetry is near 1, Vzz's sign and axis say little."]}, "run_times": {"this_property": ["r²SCAN single point with electric field gradients (80 atoms, 4×4×4 k-mesh): 22 s on 16 vCPUs (AMD EPYC).", "r²SCAN single point (80 atoms, 4×4×4 k-mesh): 54 s on 16 vCPUs (AMD EPYC).", "Together these used 20 vCPU-minutes."]}}